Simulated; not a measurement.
{"material": "amorphous SiO₂/largely crystalline HfO₂ with an oxide layer of 75% La and 25% Ba", "family": "dipole layers between amorphous silica and largely crystalline hafnia", "design": {"dopant": "La", "codopant": "Ba", "share": 25}, "added_cations_1e14_per_cm2": {"Ba": 1.81, "La": 5.44}, "method": "Learned potentials made this structure. NEP89 quenched the two films, and PET-MAD relaxed them, and then, with every mass set to 25 u, melted the middle of the stack at 5000 K, held it at 3200 K for 4.5 ps, cooled it to 1400 K in 9 ps and then to 100 K, and relaxed it. r²SCAN at 500 eV (PAW, Γ point, dipole correction) then relaxed it for up to 12 steps, towards 0.12 eV/Å. Atoms tagged 0 stayed where the potentials put them, and those tagged 2 moved as one body. The undoped stacks' and crystalline oxides' values were calculated beforehand in the DFT code, with the same PAW files. A threshold shift is the vacuum step of a blank, which is the same stack with a layer of HfO₂, less this stack's.", "check_against_measurements": "This method missed its check: for six elements, differences between mean shifts were 0.32 V off, where 0.25 was allowed and predicting no change gives 0.44. That supports a large change's direction, and not its size. The other quantities are unchecked. No measured shift was compared for Ba.", "limits": "There is no silicon channel, gate metal or fixed charge, and the layer was put at the interface by hand. The potentials have no explicit long-range electrostatics. PET-MAD's energies favour large dipoles more than r²SCAN's do, so it probably exaggerates differences between layers. The slab's free faces can set its gap. The melt's height is fixed by an assumed volume for each oxide, which the added thickness mostly repeats.", "note": "This is one small glass. Its step scatters from glass to glass by 0.6 to 1.2 V, depending on the layer, so only the mean of many is a prediction. A state's shares are as the DFT code divides it among the atoms, and another division would give other shares.", "zero_of_the_shifts": "The blank only adds HfO₂ to HfO₂, which should shift nothing, yet its vacuum step lies 0.26 ± 0.05 V from that of the stack with no layer, for an unknown cause. So the zero of these shifts is unsure by about that much, and those from the blank were mostly more negative than the measured ones.", "threshold_shift_of_all_cells_V": {"mean": -0.888, "standard_error": 0.074, "cells": 128, "mean_from_the_stack_with_no_layer": -0.624}, "r2SCAN": {"vacuum_step_hafnia_less_silica_eV": -0.693, "slab_gap_eV": 3.208, "highest_filled_state_shares": {"O": 0.95, "Si": 0.05, "Hf": 0.0, "La": 0.0, "Ba": 0.0}, "lowest_empty_state_shares": {"O": 0.44, "Si": 0.0, "Hf": 0.55, "La": 0.01, "Ba": 0.0}, "threshold_shift_V": -0.9, "largest_force_left_eV_per_angstrom": 0.326, "dopants": {"Ba": {"effective_coordination_number": 6.65, "oxygen_bond_angstrom": 2.771, "share_of_its_oxygens_on_Si": 0.07, "share_of_its_oxygens_on_Hf": 0.87}, "La": {"effective_coordination_number": 5.36, "oxygen_bond_angstrom": 2.423, "share_of_its_oxygens_on_Si": 0.41, "share_of_its_oxygens_on_Hf": 0.66}}, "Si_O_Si_bridges": 43, "oxygens_on_one_Si": 10, "O_O_bonds": 0}, "structure_from_the_learned_potentials": {"cell_angstrom": [10.5, 10.5, 30.0], "elements": "O O O Si O O Si O O Si Si Si O O Si Si O Si O Si O Si Si Si O O Si O Si O O O Si Si O O Si O O Si O O Si O O O O O O O O O O Si O Si Si O O Si O O O O O O O O Si O O O O O O O Hf Hf Hf Hf Hf Hf O Hf O Hf O O O O Hf O Hf O O O Hf O O Hf O O O O O O Hf Hf O O O O Hf Hf O O O O O O O O O O Hf O O O O O Hf Hf Hf Hf O Hf O Hf O O O O O Hf La O O O O La O O O La Ba O La La La O O Ba O", "tags": "1001000010000011101111011111001000101000010000101111001100011000011101012112222121111112122211222211221111112121212121112122212122112222121212211111111111111111111", "positions_angstrom": [[3.273, 0.477, 13.053], [1.394, 6.51, 7.717], [8.62, 4.161, 5.46], [0.963, 5.802, 10.543], [8.257, 10.079, 8.999], [5.277, 7.773, 5.931], [3.845, 8.242, 6.499], [9.301, 0.424, 6.898], [4.846, 8.124, 10.538], [4.896, 7.31, 9.21], [1.675, 0.043, 9.085], [8.517, 4.153, 8.587], [9.757, 8.275, 7.631], [2.667, 0.768, 8.048], [7.974, 10.059, 10.594], [7.346, 2.174, 11.332], [6.4, 1.713, 12.558], [6.628, 7.547, 6.785], [4.401, 5.719, 9.669], [1.891, 0.114, 12.263], [4.043, 2.941, 10.242], [8.463, 7.844, 12.678], [4.367, 3.67, 6.502], [2.944, 6.377, 12.504], [8.737, 8.828, 11.373], [10.397, 4.995, 11.513], [8.75, 4.973, 11.452], [1.794, 6.55, 13.7], [2.022, 5.938, 6.334], [6.277, 7.185, 8.352], [6.438, 10.14, 10.891], [3.202, 4.806, 6.368], [3.911, 0.792, 7.037], [8.727, 9.536, 7.549], [6.521, 2.411, 9.939], [3.847, 7.892, 8.103], [0.924, 7.942, 13.863], [3.892, 2.138, 6.079], [4.679, 3.568, 8.092], [0.535, 7.675, 8.437], [0.061, 2.708, 6.628], [8.185, 3.496, 11.954], [7.195, 4.681, 6.13], [7.486, 8.92, 6.717], [1.434, 8.998, 8.681], [0.747, 5.16, 5.617], [5.499, 0.552, 14.754], [3.81, 9.864, 6.257], [0.033, 6.852, 9.738], [8.532, 1.027, 11.242], [7.269, 8.481, 13.546], [1.482, 9.15, 12.907], [7.202, 4.192, 7.668], [10.064, 4.243, 6.279], [3.714, 5.053, 18.263], [3.515, 4.521, 10.305], [5.148, 2.332, 9.02], [7.341, 6.294, 6.069], [0.371, 0.977, 8.884], [5.976, 1.966, 14.126], [2.139, 0.036, 10.646], [2.702, 7.331, 5.745], [9.688, 4.899, 7.73], [8.979, 2.593, 8.704], [5.714, 4.137, 5.652], [1.926, 4.667, 9.844], [7.378, 2.361, 14.863], [8.256, 4.977, 9.922], [9.943, 1.676, 7.752], [3.306, 4.794, 12.007], [5.21, 1.019, 8.033], [0.84, 1.296, 12.614], [10.008, 0.868, 24.54], [1.518, 2.971, 18.054], [8.569, 7.817, 16.217], [1.259, 3.261, 22.524], [3.012, 4.678, 23.006], [1.259, 2.016, 24.112], [8.265, 7.26, 24.116], [7.662, 3.216, 16.75], [6.511, 4.679, 23.005], [4.561, 4.663, 20.042], [4.194, 2.752, 19.541], [8.31, 0.46, 19.759], [3.779, 1.244, 17.357], [5.559, 1.436, 18.564], [9.871, 7.744, 13.5], [8.27, 8.51, 22.533], [9.548, 2.028, 19.792], [1.261, 5.789, 22.725], [10.012, 9.924, 23.018], [1.263, 8.51, 22.532], [8.226, 3.577, 20.341], [4.486, 7.148, 19.996], [10.015, 8.557, 24.495], [3.01, 8.558, 24.488], [8.26, 2.013, 24.11], [3.009, 3.311, 24.481], [1.46, 1.531, 15.3], [3.473, 3.282, 17.318], [10.01, 3.309, 24.486], [4.76, 0.54, 22.722], [9.897, 4.707, 20.823], [4.252, 7.048, 13.054], [6.48, 4.636, 20.776], [2.948, 4.061, 15.625], [2.796, 7.672, 20.978], [0.469, 1.639, 16.934], [4.762, 5.793, 22.717], [5.578, 9.896, 18.328], [6.508, 3.31, 24.476], [9.567, 2.774, 16.114], [3.009, 9.927, 23.015], [10.166, 8.904, 16.812], [3.015, 6.116, 24.534], [8.921, 9.365, 18.54], [8.263, 0.536, 22.726], [9.876, 9.892, 20.835], [2.96, 9.582, 20.869], [0.942, 10.328, 17.677], [3.01, 0.87, 24.537], [1.079, 7.35, 20.083], [1.258, 0.538, 22.727], [4.758, 3.266, 22.522], [6.51, 9.927, 23.014], [6.891, 1.943, 20.117], [6.512, 6.116, 24.533], [6.861, 9.733, 20.697], [8.266, 3.261, 22.524], [8.263, 5.789, 22.722], [9.574, 8.061, 20.004], [6.057, 8.287, 19.484], [4.759, 2.016, 24.106], [4.764, 7.262, 24.112], [10.011, 6.114, 24.538], [10.012, 4.676, 23.01], [4.738, 8.607, 15.509], [1.262, 7.261, 24.117], [6.332, 7.402, 17.636], [6.513, 8.558, 24.486], [8.378, 4.362, 18.445], [4.762, 8.515, 22.53], [6.508, 0.87, 24.535], [8.057, 6.394, 17.597], [3.232, 10.157, 15.708], [10.032, 6.98, 18.177], [5.65, 3.094, 17.3], [7.395, 5.12, 16.179], [4.901, 3.134, 14.145], [2.722, 2.92, 13.654], [2.025, 6.832, 11.237], [8.164, 6.271, 12.217], [1.11, 8.425, 15.416], [0.918, 5.118, 19.236], [4.965, 5.988, 15.438], [7.5, 1.235, 17.767], [9.488, 1.427, 13.99], [6.794, 9.422, 16.106], [5.158, 9.221, 12.471], [7.818, 7.144, 19.706], [2.842, 5.148, 20.886], [1.702, 1.268, 20.238], [9.479, 10.476, 15.762]]}, "structure_after_r2SCAN": {"cell_angstrom": [10.5, 10.5, 30.0], "elements": "O O O Si O O Si O O Si Si Si O O Si Si O Si O Si O Si Si Si O O Si O Si O O O Si Si O O Si O O Si O O Si O O O O O O O O O O Si O Si Si O O Si O O O O O O O O Si O O O O O O O Hf Hf Hf Hf Hf Hf O Hf O Hf O O O O Hf O Hf O O O Hf O O Hf O O O O O O Hf Hf O O O O Hf Hf O O O O O O O O O O Hf O O O O O Hf Hf Hf Hf O Hf O Hf O O O O O Hf La O O O O La O O O La Ba O La La La O O Ba O", "tags": "1001000010000011101111011111001000101000010000101111001100011000011101012112222121111112122211222211221111112121212121112122212122112222121212211111111111111111111", "positions_angstrom": [[3.425, 0.423, 12.994], [1.394, 6.51, 7.717], [8.62, 4.161, 5.46], [1.028, 5.757, 10.472], [8.257, 10.079, 8.999], [5.277, 7.773, 5.931], [3.845, 8.242, 6.499], [9.301, 0.424, 6.898], [4.866, 8.097, 10.547], [4.896, 7.31, 9.21], [1.675, 0.043, 9.085], [8.517, 4.153, 8.587], [9.757, 8.275, 7.631], [2.667, 0.768, 8.048], [7.936, 10.113, 10.591], [7.26, 2.297, 11.336], [6.107, 2.098, 12.456], [6.628, 7.547, 6.785], [4.424, 5.696, 9.621], [2.057, 0.026, 12.223], [4.036, 2.871, 10.197], [8.611, 7.874, 12.602], [4.367, 3.67, 6.502], [3.052, 6.25, 12.396], [8.802, 8.924, 11.334], [10.461, 4.951, 11.445], [8.814, 4.992, 11.409], [1.836, 6.358, 13.516], [2.022, 5.938, 6.334], [6.277, 7.185, 8.352], [6.408, 10.177, 10.93], [3.202, 4.806, 6.368], [3.911, 0.792, 7.037], [8.727, 9.536, 7.549], [6.544, 2.471, 9.878], [3.847, 7.892, 8.103], [1.124, 7.821, 13.687], [3.892, 2.138, 6.079], [4.679, 3.568, 8.092], [0.535, 7.675, 8.437], [0.061, 2.708, 6.628], [8.188, 3.559, 11.918], [7.195, 4.681, 6.13], [7.486, 8.92, 6.717], [1.434, 8.998, 8.681], [0.747, 5.16, 5.617], [5.904, 0.267, 14.41], [3.81, 9.864, 6.257], [0.068, 6.847, 9.746], [8.41, 1.093, 11.309], [7.444, 8.47, 13.517], [1.77, 8.994, 12.748], [7.202, 4.192, 7.668], [10.064, 4.243, 6.279], [4.061, 4.76, 17.799], [3.548, 4.466, 10.212], [5.148, 2.332, 9.02], [7.341, 6.294, 6.069], [0.371, 0.977, 8.884], [6.022, 1.83, 14.079], [2.207, 0.051, 10.606], [2.702, 7.331, 5.745], [9.688, 4.899, 7.73], [8.979, 2.593, 8.704], [5.714, 4.137, 5.652], [1.956, 4.6, 9.757], [7.464, 2.346, 14.628], [8.276, 5.016, 9.895], [9.943, 1.676, 7.752], [3.403, 4.685, 11.909], [5.21, 1.019, 8.033], [0.945, 1.13, 12.655], [10.733, 0.56, 24.099], [1.993, 2.739, 17.751], [8.893, 7.687, 15.94], [1.984, 2.953, 22.083], [3.736, 4.37, 22.565], [1.984, 1.708, 23.671], [8.99, 6.952, 23.674], [7.982, 3.132, 16.467], [7.236, 4.372, 22.564], [5.132, 4.458, 19.516], [4.67, 2.522, 19.362], [8.882, 0.216, 19.461], [4.319, 1.022, 17.154], [6.014, 1.292, 18.377], [10.058, 7.789, 13.336], [8.995, 8.202, 22.092], [10.147, 1.74, 18.957], [1.985, 5.481, 22.284], [10.736, 9.617, 22.577], [1.987, 8.202, 22.091], [8.842, 3.37, 19.887], [4.981, 6.782, 19.584], [10.74, 8.249, 24.054], [3.735, 8.251, 24.047], [8.985, 1.706, 23.669], [3.733, 3.003, 24.04], [1.958, 1.508, 15.377], [3.859, 3.02, 16.736], [10.734, 3.002, 24.045], [5.484, 0.232, 22.28], [10.579, 4.356, 20.367], [4.333, 6.905, 13.018], [7.12, 4.368, 20.299], [2.919, 4.139, 15.385], [3.25, 7.298, 20.555], [0.635, 1.475, 16.854], [5.487, 5.485, 22.276], [6.024, 9.733, 18.247], [7.233, 3.002, 24.035], [9.853, 2.58, 15.737], [3.733, 9.619, 22.573], [10.508, 8.712, 16.602], [3.74, 5.808, 24.093], [9.261, 9.128, 18.265], [8.987, 0.229, 22.285], [10.507, 9.655, 20.417], [3.647, 9.202, 20.427], [1.359, 10.13, 17.387], [3.735, 0.562, 24.096], [1.517, 7.087, 19.706], [1.983, 0.23, 22.286], [5.482, 2.958, 22.081], [7.235, 9.62, 22.573], [7.556, 1.705, 19.849], [7.237, 5.808, 24.092], [7.51, 9.452, 20.432], [8.991, 2.953, 22.083], [8.988, 5.482, 22.281], [9.997, 7.796, 19.746], [6.474, 8.082, 19.29], [5.484, 1.708, 23.665], [5.488, 6.955, 23.671], [10.736, 5.807, 24.097], [10.737, 4.368, 22.569], [4.946, 8.502, 15.392], [1.987, 6.954, 23.675], [6.698, 7.26, 17.413], [7.238, 8.25, 24.045], [8.949, 4.216, 18.035], [5.486, 8.207, 22.089], [7.233, 0.562, 24.093], [8.436, 6.264, 17.288], [3.384, 10.04, 15.632], [10.438, 6.836, 17.835], [6.069, 3.069, 17.235], [7.657, 5.022, 15.913], [4.792, 2.662, 14.692], [2.677, 2.878, 13.572], [2.164, 6.743, 11.113], [8.281, 6.323, 12.149], [1.43, 8.248, 15.225], [1.465, 4.901, 18.633], [5.135, 6.002, 15.427], [7.82, 1.079, 17.373], [9.476, 1.187, 13.829], [7.081, 9.296, 15.984], [5.24, 9.099, 12.546], [8.243, 6.908, 19.402], [3.467, 4.909, 20.458], [2.413, 0.988, 19.786], [9.816, 10.334, 15.614]]}, "run_times": ["melt and quench of 2 cells with the learned potential PET-MAD, 64 runs (163 atoms): 2,052 to 6,384 s each on 4 vCPUs (AMD EPYC, Intel Xeon).", "r²SCAN relaxation, 128 runs (163 atoms): 150 to 1,364 s each on 16 vCPUs (AMD EPYC, Intel Xeon).", "HSE06 single point, 4 runs (163 atoms): 572 to 714 s each on 16 vCPUs (AMD EPYC)."]}